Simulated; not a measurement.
{"formula": "Ba2HfTiN4", "space_group": "P4mm", "property": "spin–orbit splittings at the band edges", "method": {"name": "r²SCAN with spin–orbit coupling", "program": "dft", "known_error": "In our tests on 11 semiconductors with no atom heavier than tellurium, r²SCAN's split-off energies were typically 5% under the measured ones (in Carrier and Wei, arXiv:cond-mat/0403409), while its gaps are usually too narrow, and its spin splittings have had only one test against measurement (Sakano et al., arXiv:1205.3005)."}, "notes": ["The bands, and so the gap, were made self-consistent with spin–orbit coupling, with no atom moved.", "The remaining notes are on the crystal's structure and ground state.", "The gap in r²SCAN is typically 20 to 30% too narrow, by our tests."], "structure": {"cell": {"a": 4.055, "c": 8.242}, "sites": [["Ba", "1a", 0, 0, 0], ["Ba", "1b", 0.5, 0.5, 0.3194], ["Hf", "1a", 0, 0, 0.5911], ["Ti", "1b", 0.5, 0.5, 0.7571], ["N", "1a", 0, 0, 0.3499], ["N", "1b", 0.5, 0.5, 0.976], ["N", "2c", 0.5, 0, 0.6834]], "relaxed_in": "r²SCAN", "starting_structure": "a calculated one from the Open Quantum Materials Database"}, "values": {"r²SCAN_gap_without_the_coupling_eV": 1.22, "r²SCAN_gap_with_the_coupling_eV": 1.13, "valence_top_at": "Z", "conduction_bottom_at": "Γ", "valence_spin_splitting_meV": 0, "valence_spin_splitting_coefficient_α_eV_Å": "under 0.05", "conduction_spin_splitting_meV": 0, "conduction_spin_splitting_coefficient_α_eV_Å": 0.05}, "ground_state": {"method": "r²SCAN", "program": "dft", "energy_above_hull_meV_per_atom": 6, "magnetic_order": "none"}, "notes_on_the_results": {"notes": ["Without the coupling, neither edge is a threefold level that lies clear of the other bands, so no split-off energy is given.", "Spins at the valence edge: the band's two branches lie within 1 meV of each other. Near Z they have no splitting that is linear in k, or one with a coefficient under 0.05 eV Å. The fit gives about 0.017, which is too small to be resolved here.", "Spins at the conduction edge: the band's two branches lie within 1 meV of each other. Near Γ they part by 2αk, with a linear coefficient α of 0.05 eV Å across [0 0 1] and next to nothing along it. The spins circle round the point at right angles to k, in Rashba's pattern. Their component along any one axis makes up at most 50% of their squared length, with each direction of k weighted by its splitting squared. Rashba's pattern makes up 100% of the spins' squared length, with the same weights."]}, "run_times": {"this_property": ["r²SCAN+SOC single point with band energies (8 atoms, 64 k-points, with a search for the band edges over many further k-points): 22 s on 16 vCPUs (AMD EPYC)."]}}